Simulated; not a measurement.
{"formula": "GaSb4F13", "space_group": "I-4", "property": "electric field gradients and quadrupole couplings", "method": {"name": "r²SCAN", "program": "dft", "known_error": "In our tests on 74 crystals, 83 quadrupole couplings of various elements lay typically 10% from the measured ones, and within 25% four times in five, though small ones can be far off."}, "notes": ["The gradients are for atoms at rest. Vzz is the tensor's principal value of largest size. A coupling is the size of eQVzz/h, for the isotope's tabulated quadrupole moment Q (Stone, IAEA, INDC(NDS)-0833, 2021). A site's number counts its element's sites in the structure's order.", "Spin–orbit coupling is left out, which can move the gradients at and beside Sb. In our tests it moved some heavy elements' by next to nothing, and Bi's in Bi₂Se₃ by over half.", "The remaining notes are on the crystal's structure and ground state.", "The gap of a halide in r²SCAN is typically 25 to 35% too narrow, by our tests."], "structure": {"cell": {"a": 9.554, "c": 6.341}, "sites": [["Ga", "2a", 0, 0, 0], ["Sb", "8g", 0.0251, 0.2979, 0.4984], ["F", "2c", 0, 0.5, 0.25], ["F", "8g", 0.0689, 0.8508, 0.6674], ["F", "8g", 0.0847, 0.3688, 0.9005], ["F", "8g", 0.0981, 0.7693, 0.2749]], "relaxed_in": "r²SCAN", "starting_structure": "a guess, made by putting other elements into another crystal's structure, and relaxing or resizing it with learned potentials"}, "values": {"sites": {"Ga": {"Vzz_1e21_V_per_m2": -1.86, "asymmetry": 0.0, "isotope": "69Ga", "quadrupole_coupling_size_MHz": 7.68, "highest_NQR_line_MHz": 3.84}, "Sb": {"Vzz_1e21_V_per_m2": -36.6, "asymmetry": 0.11, "Vzz_axis": "at right angles to c", "isotope": "121Sb", "quadrupole_coupling_size_MHz": 481, "highest_NQR_line_MHz": 144}, "F1": {"Vzz_1e21_V_per_m2": 1.03, "asymmetry": 0.0}, "F2": {"Vzz_1e21_V_per_m2": 10.7, "asymmetry": 0.29}, "F3": {"Vzz_1e21_V_per_m2": 11.5, "asymmetry": 0.08}, "F4": {"Vzz_1e21_V_per_m2": 11.5, "asymmetry": 0.07}}}, "ground_state": {"method": "r²SCAN", "program": "dft", "energy_above_hull_meV_per_atom": 99, "magnetic_order": "none"}, "notes_on_the_results": {"notes": ["Among the atoms of Sb, Vzz lies along 4 different directions.", "By Löwdin's projections, Sb's p orbital along the axis of Vzz holds 0.65 electrons, and the two across it 0.41 each on average. These counts move charge from anions to cations, so they compare only between sites with like neighbours, and to about 0.03 electron. In our tests such counts followed large changes of a gradient, but not always those of about 10%."]}, "run_times": {"this_property": ["r²SCAN single point with electric field gradients (18 atoms, 160 k-points): 28 s on 4 vCPUs (AMD EPYC).", "r²SCAN single point (18 atoms, 160 k-points): 36 s on 4 vCPUs (AMD EPYC).", "Together these used 4.3 vCPU-minutes."]}}